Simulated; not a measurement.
{"formula": "Mn2Ni9Ge", "space_group": "P4/mmm", "property": "magnetocrystalline anisotropy and orbital moments", "method": {"name": "r²SCAN with spin–orbit coupling, in the projected form, by second variation, summed by tetrahedra", "program": "dft", "known_error": "On 20 ferromagnetic metals in our tests, given their measured structures and orders, it had the measured easy direction for 16 and the anisotropy constant within a factor of two for 10, but another order can reverse its sign. r²SCAN has no unique form for spins that can tilt. On 60 random magnets with small cells, in the DFT code but with smearing, older PAW data and coarser k-meshes, the spin–orbit part in its multicollinear form, which we trust less, differed from the projected form's by a median of 21%, and had the other sign for 6. In the projected form, second variation came within 10% of self-consistent runs for 56 of the 58 of those that had both."}, "notes": ["The anisotropy is for 0 K, and includes the dipolar energy. We haven't tested the orbital moments against measurements.", "An element's sites are numbered as they come in the structure.", "The remaining notes are on the crystal's structure and ground state.", "r²SCAN can give a metal moments that are too large, or that the real one lacks, and can choose the wrong order."], "caution": "Some of these results are doubtful; see the notes after them.", "values": {"anisotropy_constant_MJ_per_m3": 0.0082, "anisotropy_energy_meV_per_magnetic_atom": 0.0007, "easy_axis": "c", "direction_is_clear_of_the_k_point_error": false, "spin_magnetisation_T": 1.06, "orbital_moments_μB": {"spins along c": {"Mn": 0.013, "Ni1": 0.015, "Ni2": 0.038, "Ni3": 0.037, "Ni4": 0.029}, "spins along a": {"Mn": 0.013, "Ni1": 0.024, "Ni2": 0.038, "Ni3": 0.039, "Ni4": 0.024}}}, "structure": {"cell": {"a": 3.553, "c": 10.592}, "sites": [["Mn", "2g", 0, 0, 0.3336], ["Ni", "1c", 0.5, 0.5, 0], ["Ni", "2e", 0, 0.5, 0.5], ["Ni", "2h", 0.5, 0.5, 0.3313], ["Ni", "4i", 0, 0.5, 0.1649], ["Ge", "1a", 0, 0, 0]], "relaxed_in": "r²SCAN", "starting_structure": "a calculated one from the Alexandria database"}, "ground_state": {"method": "r²SCAN", "program": "dft", "energy_above_hull_meV_per_atom": 6, "magnetic_order": "ferromagnetic"}, "notes_on_the_results": {"notes": ["Spin–orbit coupling is added to the collinear state by second variation. In r²SCAN the spin moments within atomic spheres are Mn 3.55, Ni1 0.42, Ni2 0.77, Ni3 0.76, Ni4 0.53 μB. The magnetic atoms are taken to be those of Mn, Ni2, Ni3 and Ni4.", "The easy axis comes out as c. Spins at right angles to it, along a, cost 0.0007 meV per magnetic atom more, so K = 0.0082 MJ/m³, to within about 0.0280 from the k-points and how they are summed. K is too near its error, so which direction is easier isn't settled.", "In meV per magnetic atom, the energy along a less that along c is made of +0.0097 from spin–orbit coupling in second variation with smearing, +0.0012 from removing the smearing and −0.0102 from the dipolar fields between the atoms (without a sample's shape). Half the change in each element's spin–orbit energy is Mn +0.0015, Ni +0.0074, Ge +0.0011. That splits what two elements cause together equally between them, and would add up to the first part if second order were exact.", "Orbital moments are means over a site's atoms, projected on orthogonalised (Löwdin) atomic orbitals, in second variation, and positive where parallel to the atom's spin.", "The anisotropy field 2|K|/M would be 0.0195 T and the hardness 0.10, but no field, magnetic hardness or energy product is given as a value, since K's sign isn't settled.", "The dipolar part is summed over the spin density of the run without spin–orbit coupling. It leaves out each atom's field on itself, taking an atom to be all the points that lie nearest to it. With touching spheres as the atoms, it would be −0.0101 meV per magnetic atom, in place of −0.0102.", "In its projected form, r²SCAN sees the spin density only along the direction that is being tested, so a tilt of the spins away from that direction has no exchange field.", "The finest k-mesh has 2,304 points. The directions' energies are summed on it by tetrahedra, which have no smearing but converge more slowly with the k-mesh. The density, the spin and orbital moments and the elements' shares have a Gaussian smearing of 0.1 eV. The PAW data and the cutoff, of 528 eV, are the defaults of the DFT code."]}, "run_times": {"this_property": ["r²SCAN single point (12 atoms, 288 k-points, spin-polarised): 23 s on 4 vCPUs (Intel Xeon).", "NumPy and SciPy, dipolar sum over the spin density: 5 s on 4 vCPUs (Intel Xeon).", "r²SCAN single point with force-theorem magnetic anisotropy, continued from the converged state (12 atoms, 288 k-points, 2,304-point k-mesh for the non-self-consistent bands, spin-polarised): 4.7 min on 4 vCPUs (Intel Xeon).", "Together these used 21 vCPU-minutes."]}}